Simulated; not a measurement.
{"formula": "NaMnInCl6", "space_group": "P4_2nm", "property": "refractive index and optical absorption", "method": {"name": "r²SCAN+U+rVV10 by independent particles, moved to HSE06's gap, without excitons, local fields, phonons or spin–orbit coupling", "program": "dft", "known_error": "We have no test on magnets, and in our tests on 54 other crystals with direct gaps over 1.2 eV, it missed the refractive index measured below the gap by 3% on average."}, "notes": ["In a magnet one shift for all transitions is crude, and those within an ion's own shell, which colour many such crystals, are missing.", "Spin–orbit coupling, which is left out, may change the gap and this spectrum.", "The onsets share the error of HSE06's gap. We have no test on such magnets, and in our tests on 44 magnetic insulators of 3d metals HSE06 missed the measured gap by 0.7 eV on average.", "The remaining notes are on the crystal's structure and ground state.", "In our tests on five chlorides and bromides, the gap in r²SCAN with a U was up to 1.5 eV too narrow.", "r²SCAN+U+rVV10 can choose the wrong magnetic order, or give one to a crystal that really has none."], "caution": "Some of these results are doubtful; see the notes after them.", "structure": {"cell": {"a": 6.12, "c": 11.55}, "sites": [["Na", "2a", 0, 0, 0], ["Mn", "2a", 0, 0, 0.3315], ["In", "2a", 0, 0, 0.6669], ["Cl", "4c", 0.1884, 0.1884, 0.4996], ["Cl", "4c", 0.2059, 0.2059, 0.1747], ["Cl", "4c", 0.2039, 0.2039, 0.8233]], "relaxed_in": "r²SCAN+U+rVV10 (U = 1.7 eV on Mn)", "starting_structure": "a calculated one from the Alexandria database"}, "values": {"refractive_index_at_long_wavelengths": 1.8, "electronic_permittivity": 3.25, "refractive_index_at_589_nm": 1.84, "refractive_index_at_589_nm_by_polarisation": {"across c": 1.83, "along c": 1.85}, "birefringence_at_long_wavelengths": 0.019, "birefringence_at_589_nm": 0.018, "abbe_number": 30, "onset_of_direct_absorption_at_1_per_μm_eV": 4.25, "onset_above_band_gap_eV": 0.26, "onset_of_direct_absorption_at_10_per_μm_eV": 4.6, "direct_absorption_at_589_nm_per_μm": 0, "efficiency_of_an_ideal_solar_cell_0.5_μm_thick_by_direct_absorption_percent": 0.0}, "ground_state": {"method": "r²SCAN+U+rVV10", "program": "dft", "energy_above_hull_meV_per_atom": 25, "magnetic_order": "antiferromagnetic"}, "notes_on_the_results": {"notes": ["Every transition is moved up by 0.76 eV, which makes the least direct gap 4.01 eV, as in HSE06. The band gap in HSE06 is 3.99 eV, and without phonons nothing is absorbed between the two.", "The transition across r²SCAN+U+rVV10's least direct gap is weak: its Kane energy 2|p|²/m is 0.06 eV, as a mean over polarisations (0.09 across c and 0.00 along c). That is summed over the 2 transitions within about 0.03 eV of the lowest. The first transition at that point whose mean Kane energy is 1 eV or more lies 0.65 eV higher.", "Some polarisation reaches 1 per μm at 4.22 eV, and at 4.34 eV all of them do, a spread of 0.12 eV. By axis, it is first reached at 4.23 eV across c and 4.34 eV along c.", "Up to 11 eV, the mean ε₂, smoothed by 0.1 eV, has peaks of 3.5 at 8.6 eV and 3.7 at 9.4 eV.", "The order of its spins splits polarisations that the given structure makes alike, so the spread of the onsets is unsure, and the birefringence may owe something to that order."]}, "run_times": {"this_property": ["HSE06 single point with band energies (36 atoms, 8 k-points, bands at 7 k-points, spin-polarised): 4.1 min on 32 vCPUs (Intel Xeon).", "r²SCAN+U+rVV10 single point with independent-particle optics (36 atoms, 64 k-points, 336 bands, k·p interpolation between the k-points, spin-polarised): 21 min on 16 vCPUs (Intel Xeon).", "r²SCAN+U+rVV10 single point with independent-particle optics (36 atoms, 64 k-points, 1 k-point for the optics, 90 empty bands, spin-polarised): 4.2 min on 16 vCPUs (Intel Xeon).", "Together these used 9.0 vCPU-hours."]}}